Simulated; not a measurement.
{"formula": "ScHfSn4", "space_group": "Amm2", "property": "Mössbauer parameters", "of": {"nucleus": "119Sn"}, "method": {"name": "r²SCAN", "program": "dft", "known_error": "In our tests its isomer shifts missed 27 measured ones by 0.12 mm/s on average, and its splittings were typically a quarter off, and too large for tin(II)."}, "notes": ["The parameters are for atoms at rest. Velocities are for the γ ray of 23.87 keV. The splitting has the sign of eQVzz, for the excited level's tabulated quadrupole moment Q of −132 mb (Stone, IAEA, INDC(NDS)-0833, 2021). A site's number counts its element's sites in the structure's order.", "The isomer shift is against CaSnO₃ or SnO₂, from the density at the nucleus by a straight line that is fitted to the measured shifts of 27 sites. How well it ranks similar crystals hasn't been tested.", "Spin–orbit coupling is left out, which can move the gradients at and beside Hf and Sn. In our tests it moved some heavy elements' by next to nothing, and Bi's in Bi₂Se₃ by over half."], "values": {"sites": {"Sn1": {"isomer_shift_mm_per_s": 2.02, "quadrupole_splitting_mm_per_s": 1.04, "Vzz_1e21_V_per_m2": -12.4, "asymmetry": 0.25, "Vzz_axis": "along c"}, "Sn2": {"isomer_shift_mm_per_s": 2.0, "quadrupole_splitting_mm_per_s": -1.73, "Vzz_1e21_V_per_m2": 20.3, "asymmetry": 0.4, "Vzz_axis": "along c"}, "Sn3": {"isomer_shift_mm_per_s": 2.18, "quadrupole_splitting_mm_per_s": -1.71, "Vzz_1e21_V_per_m2": 20.2, "asymmetry": 0.34, "Vzz_axis": "along c"}, "Sn4": {"isomer_shift_mm_per_s": 2.03, "quadrupole_splitting_mm_per_s": 0.97, "Vzz_1e21_V_per_m2": -11.6, "asymmetry": 0.2, "Vzz_axis": "along c"}}, "mean_isomer_shift_mm_per_s": 2.06}, "structure": {"cell": {"a": 4.21, "b": 4.162, "c": 15.804}, "sites": [["Sc", "2a", 0, 0, 0], ["Hf", "2b", 0.5, 0, 0.2033], ["Sn", "2a", 0, 0, 0.349], ["Sn", "2a", 0, 0, 0.6662], ["Sn", "2b", 0.5, 0, 0.5359], ["Sn", "2b", 0.5, 0, 0.8504]], "relaxed_in": "r²SCAN", "starting_structure": "a calculated one from the Open Quantum Materials Database"}, "ground_state": {"method": "r²SCAN", "program": "dft", "energy_above_hull_meV_per_atom": 17, "magnetic_order": "none"}, "notes_on_the_results": {"notes": ["By Löwdin's projections, Sn1's valence shell holds 1.39 s and 2.73 p electrons, of which the p orbital along the axis of Vzz holds 1.05 electrons, and the two across it 0.84 each on average; Sn2's valence shell holds 1.38 s and 2.81 p electrons, of which the p orbital along the axis of Vzz holds 0.78 electrons, and the two across it 1.02 each on average; Sn3's valence shell holds 1.47 s and 2.85 p electrons, of which the p orbital along the axis of Vzz holds 0.78 electrons, and the two across it 1.03 each on average. These counts move charge from anions to cations, so they compare only between sites with like neighbours, and to about 0.03 electron. In our tests such counts followed large changes of a gradient, but not always those of about 10%. In a few test crystals an s electron was worth about +3.6 mm/s of shift, and a p electron −0.4."]}, "run_times": {"this_property": ["r²SCAN single point with electric field gradients (6 atoms, 2,880 k-points): 28 s on 16 vCPUs (AMD EPYC).", "r²SCAN single point with electric field gradients (6 atoms, 1,350 k-points): 62 s on 4 vCPUs (AMD EPYC).", "r²SCAN single point (6 atoms, 672 k-points): 44 s on 4 vCPUs (AMD EPYC).", "Together these used 15 vCPU-minutes."]}}